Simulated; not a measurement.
{"formula": "Ba2PtAuZn", "space_group": "P2_1/m", "property": "optical response and colour of a metal", "method": {"name": "r²SCAN", "program": "dft", "known_error": "In our tests on 21 metals, its reflectance near 633 nm missed the measured one by 4 percentage points in the median, but by 19 to 28 in copper, TiN and AuAl₂, and in an earlier test by 38 in VN."}, "notes": ["The spectrum is that of independent particles, without local fields or spin–orbit coupling. The free electrons' damping isn't calculated, but taken as 0.1 eV. The transitions between bands are smeared by 0.1 eV, and their lifetimes, which would smooth peaks and dips, are left out.", "A reflectance is a flat surface's at normal incidence, and the colour is that of its mirror reflection in daylight. They and ε are means over polarisations. The film is free-standing and has that mean ε, and the sunlight is AM1.5G. The sphere is far smaller than the wavelength, and a value for a range is a mean over photon energy.", "r²SCAN puts the filled d bands of Au too high, so any transitions from them begin too low, in a true metal by some tenths of an eV.", "The lowest plasmon is taken as the first energy at which ε₁ rises through zero with an ε₂ under 2, or under 5 if that zero is sharp. The strongest peak of energy loss can lie far higher."], "values": {"unscreened_plasma_energy_of_free_electrons_eV": 2.6, "least_unscreened_plasma_energy_over_polarisations_eV": 1.89, "polarisation_of_plasmon_and_onset": "in the direction in which the crystal conducts best", "lowest_plasmon_eV": 7.01, "interband_onset_eV": null, "reflectance_percent": {"450 nm": 41, "550 nm": 44, "633 nm": 48, "650 nm": 50}, "permittivity_at_633_nm": {"ε1": -2.2, "ε2": 11}, "interband_ε2": {"0.5 eV": 46, "0.75 eV": 35, "1 eV": 29, "1.25 eV": 19, "1.5 eV": 18, "2 eV": 11, "3 eV": 7.8, "5 eV": 4.8}, "plasmonic_quality_−ε1/ε2_at_633_nm": 0.2, "colour_CIELAB": {"L*": 72, "a*": 2, "b*": 4, "C*": 4}, "sunlight_absorbed_by_an_opaque_piece_percent": 48, "daylight_through_a_10_nm_film_percent": 40, "width_of_hyperbolic_range_eV": 0.0, "absorption_of_a_small_sphere_in_water_um2_per_um3": {"400 to 700 nm": 24, "700 to 1350 nm": 7.2}, "mean_interband_ε2_from_800_to_2500_nm": 28}, "structure": {"cell": {"a": 8.12, "b": 4.612, "c": 8.62, "beta": 113.81}, "sites": [["Ba", "2e", 0.074, 0.25, 0.2215], ["Ba", "2e", 0.6361, 0.25, 0.3343], ["Pt", "2e", 0.0754, 0.25, 0.6116], ["Au", "2e", 0.6598, 0.25, 0.9166], ["Zn", "2e", 0.3027, 0.25, 0.9218]], "relaxed_in": "r²SCAN", "starting_structure": "a calculated one from the Alexandria database"}, "ground_state": {"method": "r²SCAN", "program": "dft", "energy_above_hull_meV_per_atom": 70, "magnetic_order": "none"}, "notes_on_the_results": {"notes": ["The free electrons' plasma energy is 2.60 eV (3.1 along b, 2.7 at 39° from c and 1.9 at 15° from a). The plasmon is given for light polarised in the direction in which the crystal conducts best. With the transitions between bands, the lowest plasmon lies at 7.01 eV, where that polarisation's ε₁ rises through zero and ε₂, with the free electrons' part, is 2.0.", "For light polarised in the direction in which the crystal conducts best, the ε₂ of the transitions between bands is already over 1 at 0.3 eV, the lowest energy that is looked at, so no onset is given. A clear window, in which it stays under 1 just above the plasmon, is looked for only where the plasmon lies under 5 eV.", "At 633 nm, by axis, ε is −5.2 + 12i nearly perpendicular to the ab plane, −1.3 + 10i along b and −0.23 + 10i at 4° from a. Depending on the polarisation, the reflectance runs from 43 to 56%, a contrast of 12 points by the unrounded values.", "The absorption of a small sphere of it in water has no strong, clear peak between 0.5 and 5 eV, but rises to 87 μm² per μm³ by 5 eV. The sphere's plasmon needs ε₁ near −3.5 and a small ε₂.", "From 2.00 eV to 4.25 eV, ε₁ is negative for one polarisation and positive for another, and that is the widest of several such stretches. But to count as hyperbolic it has to be larger in size than ε₂ in both, and no such range is 0.05 eV wide. Within that stretch it comes nearest at 3.20 eV, where ε is −2.7 + 6.5i at 37° from c and 4.3 + 7.1i at 13° from a."]}, "run_times": {"this_property": ["r²SCAN single point with independent-particle optics (10 atoms, 200 k-points, 100-point k-mesh for the optics, 180 bands, k·p interpolation between the k-points): 48 s on 16 vCPUs (AMD EPYC)."]}}